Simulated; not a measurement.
{"formula": "Rb2KU2O7", "space_group": "Cmcm", "property": "refractive index and optical absorption", "method": {"name": "r²SCAN+U by independent particles, moved to HSE06's gap, without excitons, local fields, phonons or spin–orbit coupling", "program": "dft", "known_error": "We have no test on magnets, and in our tests on 54 other crystals with direct gaps over 1.2 eV, it missed the refractive index measured below the gap by 3% on average."}, "notes": ["In a magnet one shift for all transitions is crude, and those within an ion's own shell, which colour many such crystals, are missing. With uranium, spin–orbit coupling could lower the edge by anything from almost nothing to about 1.2 eV, and no value from this spectrum is corrected for that. If p, d or f levels of uranium form a band edge, spin–orbit coupling mixes them, which can brighten a weak or forbidden transition, though not one that parity forbids, and can shrink the spread between polarisations. r²SCAN+U misplaces the f levels of uranium, so the transitions from or to them are unreliable.", "Spin–orbit coupling, which is left out, splits a partly filled f shell, and may change the gap and this spectrum markedly.", "The onsets share the error of HSE06's gap. We have no test on such magnets, and in our tests on four magnetic dioxides of actinides HSE06 missed the measured gap by 0.3 eV on average.", "Coordinates of k are in the reciprocal axes of the conventional cell.", "The remaining notes are on the crystal's structure and ground state.", "The ground state's moments on uranium are the spins alone, without the orbital moments that spin–orbit coupling brings. The real moments on uranium, and their order, may be quite different, or they may vanish.", "In our tests on UO₂, CeO₂ and CeF₃, the gap in r²SCAN+U was about 1 to 3 eV too narrow (against the measured gaps in Chen and Kaltsoyannis, J. Phys. Chem. C 126, 11426, 2022; Lukens et al., Chemical Science, 2023; and Itoh et al., Journal of Luminescence, 2009).", "With spin–orbit coupling a gap in r²SCAN+U is usually too narrow, so it needn't be nearer the real one than the gap without.", "r²SCAN+U can choose the wrong magnetic order, or give one to a crystal that really has none.", "With a U, an order of the f orbitals can distort a crystal far more than it really does."], "values": {"refractive_index_at_long_wavelengths": 1.93, "electronic_permittivity": 3.71, "refractive_index_at_589_nm": 1.98, "refractive_index_at_589_nm_by_polarisation": {"along a": 1.97, "along b": 1.99, "along c": 1.97}, "birefringence_at_long_wavelengths": 0.029, "birefringence_at_589_nm": 0.023, "abbe_number": 25, "onset_of_direct_absorption_at_1_per_μm_eV": 4.32, "onset_above_band_gap_eV": 1.51, "onset_of_direct_absorption_at_10_per_μm_eV": 4.67, "direct_absorption_at_589_nm_per_μm": 0, "efficiency_of_an_ideal_solar_cell_0.5_μm_thick_by_direct_absorption_percent": 0.3}, "structure": {"cell": {"a": 6.122, "b": 22.655, "c": 6.122}, "sites": [["Rb", "4c", 0, 0.0587, 0.25], ["Rb", "4c", 0, 0.4415, 0.25], ["K", "4c", 0, 0.25, 0.25], ["U", "4c", 0, 0.6548, 0.25], ["U", "4c", 0, 0.8438, 0.25], ["O", "4c", 0, 0.5678, 0.25], ["O", "4c", 0, 0.752, 0.25], ["O", "4c", 0, 0.9299, 0.25], ["O", "16h", 0.2456, 0.1579, 0.5041]], "relaxed_in": "r²SCAN+U (U = 1 eV on uranium)", "starting_structure": "a calculated one from the Alexandria database"}, "ground_state": {"method": "r²SCAN+U", "program": "dft", "energy_above_hull_meV_per_atom": 27, "magnetic_order": "ferromagnetic"}, "notes_on_the_results": {"notes": ["Every transition is moved up by 1.41 eV, which makes the least direct gap 2.84 eV, as in HSE06. The band gap in HSE06 is 2.82 eV, and without a phonon or the flip of a spin nothing is absorbed between the two.", "The transition across r²SCAN+U's least direct gap, at the zone-boundary point k = (0, 1, 0), is forbidden or nearly so: its Kane energy 2|p|²/m is under 0.01 eV. The first transition at that point whose mean Kane energy is 1 eV or more lies 1.83 eV higher.", "Direct absorption that is under 1 per μm, but can still matter in a thick piece, begins at the least direct gap of 2.84 eV.", "Some polarisation reaches 1 per μm at 4.28 eV, and at 4.71 eV all of them do, a spread of 0.43 eV. By axis, it is first reached at 4.28 eV along a, 4.71 eV along b and 4.28 eV along c.", "Up to 10 eV, the mean ε₂, smoothed by 0.1 eV, has 5 peaks, of which the lowest in energy and the most prominent are 2.9 at 4.9 eV, 2.9 at 5.6 eV, 4.1 at 7.2 eV and 3.8 at 8.2 eV.", "Sunlight (AM1.5G) offers 3.0 mA/cm² above the band gap of 2.82 eV, of which a film 500 nm thick on a mirror, with no reflection at its front, absorbs 0.1. With only the radiative loss of a perfect absorber with that gap, a film's efficiency would be 0.3%.", "The remaining notes are on the crystal's structure and ground state.", "The crystal's structure is within 0.1 Å of space group I4/mmm.", "The crystal's relaxation began in space group I4/mmm with 12 atoms in the primitive cell, and didn't keep that symmetry."]}, "run_times": {"this_property": ["HSE06 single point with band energies, 2 runs (24 atoms, 20 k-points, bands at 5 k-points, spin-polarised): 5.8 to 9.8 min each on 16 vCPUs (Intel Xeon).", "PBEsol+U single point, 2 runs (24 atoms, 9 k-points, spin-polarised): 27 to 39 s each on 4 vCPUs (Intel Xeon).", "PBEsol+U search for the lowest filling of the orbitals (24 atoms, 9 k-points, spin-polarised, light settings): 6.5 min on 4 vCPUs (Intel Xeon).", "r²SCAN+U single point with independent-particle optics, 2 runs (24 atoms, 100 k-points, spin-polarised): 69 s (1 k-point for the optics, 81 empty bands) and 45 min (133 empty bands, k·p interpolation between the k-points) on 16 vCPUs.", "Together these used 17 vCPU-hours."]}}